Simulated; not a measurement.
{"formula": "Pb2MnO4", "space_group": "P-42_1c", "property": "a calculation that gave no result", "of": "a U for most anions' p and metals' d shells, and the gap", "method": {"name": "ACBN0, starting from the crystal as relaxed in r²SCAN", "program": "The DFT code for the ground state", "in_general": "ACBN0 gives most anions' p shells and most metals' filled or filling d shells a U, from their Hartree–Fock energy, self-consistently in PBEsol without spin–orbit coupling. Its orbitals aren't orthogonalised, which can change gaps by 1 eV. A magnet starts from its ground state's order, and its orbitals' states aren't searched. On 67 crystals, four magnetic, our tests missed measured gaps by 0.5 eV on average, and by up to 2.4. Our own scripts read the gaps from them."}, "notes": ["Its times may leave out other runs that it had begun."], "structure": {"cell": {"a": 12.886, "c": 5.128}, "sites": [["Pb", "8e", 0.0024, 0.3293, 0.2057], ["Pb", "8e", 0.0775, 0.1243, 0.7557], ["Mn", "8e", 0.1961, 0.7729, 0.762], ["O", "8e", 0.0609, 0.7736, 0.8982], ["O", "8e", 0.0867, 0.188, 0.3432], ["O", "8e", 0.1443, 0.7223, 0.4359], ["O", "8e", 0.1743, 0.2576, 0.9243]], "relaxed_in": "r²SCAN", "starting_structure": "a measured one from the Crystallography Open Database"}, "notes_on_the_results": {"notes": ["For this cell Octopus would need more memory than a run is given here."]}}